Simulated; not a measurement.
{"formula": "PtCrHfO6", "space_group": "P4_2nm", "property": "band gap", "method": {"name": "HSE06, without phonons or spin–orbit coupling, but for the values that name the coupling", "program": "dft", "known_error": "In our tests on 44 magnetic insulators of 3d metals, HSE06 missed the measured gap, mostly an edge of absorption, by 0.7 eV on average, and was usually too wide."}, "notes": ["The least direct gap is taken within one spin.", "HSE06 can hold up moments and open a false gap in a compound that is really a metal, as many with one d electron or a mixed valence are.", "That is with the moments along c, and is only an estimate, since a magnet's band edges may be other states in the two methods.", "The remaining notes are on the crystal's structure and ground state.", "r²SCAN can choose the wrong magnetic order, or give one to a crystal that really has none."], "structure": {"cell": {"a": 4.626, "c": 9.236}, "sites": [["Pt", "2a", 0, 0, 0], ["Cr", "2a", 0, 0, 0.3372], ["Hf", "2a", 0, 0, 0.6685], ["O", "4c", 0.1847, 0.1847, 0.173], ["O", "4c", 0.1955, 0.1955, 0.4951], ["O", "4c", 0.2086, 0.2086, 0.8366]], "relaxed_in": "r²SCAN", "starting_structure": "a calculated one from the Alexandria database"}, "values": {"band_gap_eV": 1.55, "gap_type": "indirect, but nearly direct", "valence_top_at": "A", "conduction_bottom_at": "Γ", "least_direct_gap_eV": 1.57, "least_direct_gap_at": "Γ", "band_gap_with_spin_orbit_eV": 1.54}, "ground_state": {"method": "r²SCAN", "program": "dft", "energy_above_hull_meV_per_atom": 82, "band_gap_eV": 0.11, "band_gap_with_spin_orbit_eV": 0.1, "magnetic_order": "ferromagnetic"}, "notes_on_the_results": {"notes": ["Both edges belong to the majority spin.", "The gap with spin–orbit coupling is HSE06's, less the 0.01 eV that the coupling takes from the gap in r²SCAN on this structure.", "The coupling changes the ground state's gap by at most a third, and on average narrows its direct gaps by under a third of the least one, so the bands are taken not to be inverted by it."]}, "run_times": {"this_property": ["HSE06 single point with band energies, 2 runs (18 atoms, 75 k-points, spin-polarised): 65 s (bands at 1 k-point) and 75 s (bands at 9 k-points) on 16 vCPUs (AMD EPYC)."]}}